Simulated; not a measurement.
{"formula": "K3ErSi3O8(OH)2", "space_group": "Pnma", "property": "band gap", "method": {"name": "HSE06, without phonons or spin–orbit coupling", "program": "our DFT code"}, "notes": ["Real 4f levels can lie within the gap, and absorb light below it.", "The remaining notes are on the crystal's structure and ground state.", "Er is calculated as trivalent, with its 4f electrons held in the core, so their moment and levels are left out. Its PAW file is pslibrary's, regenerated with an added f projector that was set by agreement with VASP."], "structure": {"cell": {"a": 13.141, "b": 13.466, "c": 5.846}, "sites": [["K", "4c", 0.1273, 0.25, 0.0815], ["K", "8d", 0.1379, 0.0151, 0.4135], ["Er", "4c", 0.4596, 0.25, 0.9135], ["H", "8d", 0.0713, 0.0619, 0.8859], ["Si", "4c", 0.2474, 0.25, 0.5853], ["Si", "8d", 0.0986, 0.6035, 0.9126], ["O", "4c", 0.1261, 0.25, 0.5756], ["O", "4c", 0.2962, 0.25, 0.8351], ["O", "8d", 0.0313, 0.6307, 0.1354], ["O", "8d", 0.0429, 0.6305, 0.6765], ["O", "8d", 0.1305, 0.0166, 0.9133], ["O", "8d", 0.2128, 0.6532, 0.9336]], "relaxed_in": "r²SCAN", "starting_structure": "a calculated one from the Materials Project"}, "values": {"band_gap_eV": 6.53, "gap_type": "direct", "valence_top_at": "Γ", "conduction_bottom_at": "Γ", "least_direct_gap_eV": 6.53}, "ground_state": {"method": "r²SCAN", "program": "our DFT code", "energy_above_hull_meV_per_atom": 0, "band_gap_eV": 5.49, "magnetic_order_without_4f_moments": "none"}, "notes_on_the_results": {"on_the_method": {"known_error": "In our tests on 19 crystals other than halides to which it gave over 6 eV, HSE06 missed the measured gap, mostly an edge of absorption, by 0.65 eV on average, and was usually too narrow."}}, "run_times": {"this_property": ["Our DFT code, HSE06 single point with band energies (76 atoms, 6 k-points, bands at 6 k-points): 8.7 min on 32 vCPUs (AMD EPYC)."]}}